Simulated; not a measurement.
{"formula": "LiAlOS", "space_group": "Pmc2_1", "property": "spin–orbit splittings at the band edges", "method": {"name": "r²SCAN with spin–orbit coupling", "program": "dft", "known_error": "In our tests on 11 semiconductors with no atom heavier than tellurium, r²SCAN's split-off energies were typically 5% under the measured ones (in Carrier and Wei, arXiv:cond-mat/0403409), while its gaps are usually too narrow, and its spin splittings have had only one test against measurement (Sakano et al., arXiv:1205.3005)."}, "notes": ["The bands, and so the gap, were made self-consistent with spin–orbit coupling, with no atom moved.", "Coordinates of k are in the reciprocal axes of the conventional cell.", "The remaining notes are on the crystal's structure and ground state.", "The gap in r²SCAN is typically 20 to 30% too narrow, by our tests."], "values": {"r²SCAN_gap_without_the_coupling_eV": 4.57, "r²SCAN_gap_with_the_coupling_eV": 4.57, "valence_top_at": "near k = (0.5, 0, 0.42)", "conduction_bottom_at": "Γ", "valence_spin_splitting_meV": 0, "conduction_spin_splitting_meV": 0, "conduction_spin_splitting_coefficient_α_eV_Å": "under 0.05"}, "structure": {"cell": {"a": 3.56, "b": 6.443, "c": 5.272}, "sites": [["Li", "2a", 0, 0.2156, 0], ["Al", "2b", 0.5, 0.376, 0.4065], ["O", "2b", 0.5, 0.3867, 0.0718], ["S", "2a", 0, 0.188, 0.5264]], "relaxed_in": "r²SCAN", "starting_structure": "a calculated one from the Open Quantum Materials Database"}, "ground_state": {"method": "r²SCAN", "program": "dft", "energy_above_hull_meV_per_atom": 71, "magnetic_order": "none"}, "notes_on_the_results": {"notes": ["Without the coupling, neither edge is a threefold level that lies clear of the other bands, so no split-off energy is given.", "Spins at the valence edge: the band's two branches lie within 1 meV of each other. The edge lies 0.099 Å⁻¹ from the zone-boundary point k = (0.5, 0, 0.5), where time reversal makes them meet, and 42 meV higher than the band there. That is more than the splitting, so the edge has been moved by something else, and no linear coefficient describes it.", "Spins at the conduction edge: the band's two branches lie within 1 meV of each other. Near Γ they have no splitting that is linear in k, or one with a coefficient under 0.05 eV Å. The fit gives about 0.005, which is too small to be resolved here."]}, "run_times": {"this_property": ["r²SCAN+SOC single point with band energies (8 atoms, 90 k-points, with a search for the band edges over many further k-points): 12 s on 16 vCPUs (Intel Xeon)."]}}